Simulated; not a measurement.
{"property": "migration barrier of a dopant or an impurity", "host": "ZnSe", "host_structure": "zinc-blende", "guest": "K", "defect": "interstitial K", "charge": 1, "unpaired_electrons": 0, "choice_of_charge": "Only this charge was tried. It needn't be the stable one at a given Fermi level.", "definition": "The highest point of the lowest path that was found on which the guest can travel without end in at least one direction, counted from the defect's lowest form (a form is a relaxed local minimum), at a fixed charge and spin. As for diffusion in equilibrium, the path needn't pass through that form, though a guest that starts there has to get out of it first. The guest may take a host atom's site while that atom stays beside it (within 3.3 Å for the lowest form, unless the path has a lower one, and about 4.7 Å on the way, or 0.3 Å more in the larger cell). It leaves out the energy to form the defect, and any trapping at others.", "method": "Plane-wave PAW DFT in our DFT code, on the host's r²SCAN lattice, with the supercell fixed and all atoms free. Forms were relaxed from many starts and joined by climbing-image elastic bands, in r²SCAN at 420 eV, in 64 sites with 2×2×2 k-points. The search then went on from its low forms and hops in 128 sites with one mean-value k-point. In all it took 39 relaxations and 13 bands in r²SCAN. r²SCAN's barrier is from single points on the deciding structures, at 520 eV with 2×2×2 k-points. HSE06's adds to each of those the change from r²SCAN to HSE06 in the 64-site cell, where both relaxed the forms and the bands. HSE06 had no search of its own. The barrier has no spin polarisation. Single points at 420 eV, with the searches' k-points, then tested the lowest form and the highest saddle against r²SCAN's triplet and, if that lay under 2.5 eV above, against a start with opposite spins. Warnings about magnetism can come from those. A charged cell has a uniform background, and no correction, which would nearly cancel in a barrier. There is no zero-point, thermal, spin–orbit or added dispersion term.", "known_errors": "Against measured barriers of interstitials, r²SCAN missed 13 in covalent semiconductors, mostly silicon, by 0.11 eV on average (at worst 0.75 too low); 5 of H, Li and He in TiO₂, SnO₂ and In₂O₃ by 0.42 eV on average (at worst 1.15 too low); and 10 loosely measured ones, most in nitrides, by 0.43 eV on average (at worst 1.15 too low). HSE06 did about as well. None was of a halogen or in HfO₂, ZrO₂ or Al₂O₃, and a measured barrier can include trapping or be along a harder direction. The search can miss a lower form or path. A second one, with other random starts and twice the effort, moved 3 of 97 barriers by over 0.1 eV. VASP, on the same structures, came within 0.02 eV of 18 r²SCAN barriers of closed-shell defects in hosts with a gap, on average, and 0.11 at worst.", "migration_barrier_eV": {"r2SCAN": 0.7, "HSE06": 0.67}, "r2SCAN_barrier_is_for_travel": "in all three dimensions", "directions": {"about": "These are r²SCAN's as relaxed, and those by extent count from form A. Directions and planes are in the conventional cell, and stand for their equivalents, which together may span more dimensions than one path does. All but the lowest had a lighter search, and so are upper bounds.", "r2SCAN_barriers_by_extent_of_travel_eV": {"in all three dimensions": 0.7}}, "path": {"about": "Structures and energies here are r²SCAN's as relaxed, before the final single points, and energies count from form A. A letter stands for all of a form's copies by symmetry, and a hop may be taken either way. Up to five of the lowest forms are listed, with those on the path. Other atoms than those named may lie well off their sites.", "forms": {"A": {"r2SCAN_energy_eV": 0.0, "is": "K between the sites. Nearest to the guest are 4 Zn at 2.75 to 2.76 Å and 6 Se at 2.92 Å."}, "B": {"r2SCAN_energy_eV": 0.74, "is": "K between the sites. Nearest to the guest are 4 Se at 2.69 to 2.70 Å and 6 Zn at 3.00 to 3.01 Å."}}, "hops": [{"hop": 1, "between": ["A", "A"], "largest_moves": "K by 4.0 Å", "r2SCAN_energies_along_it_eV": [0.0, 0.11, 0.21, 0.44, 0.67, 0.7, 0.67, 0.44, 0.21, 0.1, 0.0], "is_the_highest": true}], "a_sequence_of_hops_that_repeats": [1], "at_the_highest_saddle": "Nearest to the guest are 2 Se at 2.75 to 2.88 Å, 1 Zn at 2.79 Å, 2 Zn at 3.25 Å and 2 Se at 3.36 Å."}, "r2SCAN_as_relaxed_by_sites_in_the_supercell_eV": {"64": 0.71, "128": 0.7, "64, for the larger cell's form and saddle": 0.71}, "structures": {"about": "The cells are the host's r²SCAN ones. The atoms are those within 4.5 Å of the guest, in Å from it, as r²SCAN relaxed them. The saddle needn't lie beside the lowest form.", "space_group": "F-43m (216)", "conventional_cell_ang": [[5.666, 0.0, 0.0], [0.0, 5.666, 0.0], [0.0, 0.0, 5.666]], "supercell_ang": [[0.0, 11.332, 11.332], [11.332, 0.0, 11.332], [11.332, 11.332, 0.0]], "lowest_form": ["K 0.00 0.00 0.00", "Zn 1.58 1.60 1.58", "Zn 1.58 -1.60 -1.59", "Zn -1.60 1.58 -1.60", "Zn -1.60 -1.59 1.59", "Se 0.00 0.00 2.92", "Se 2.92 0.00 0.00", "Se 0.00 2.92 0.00", "Se 0.00 -2.92 0.00", "Se 0.00 0.00 -2.92", "Se -2.92 0.00 0.00"], "highest_saddle": ["K 0.00 0.00 0.00", "Se -0.77 -1.87 1.87", "Zn 2.13 1.28 -1.27", "Se -0.09 2.03 -2.03", "Zn -1.70 0.19 2.76", "Zn -1.71 -2.76 -0.19", "Se 2.68 -1.06 -1.73", "Se 2.68 1.73 1.06", "Se -2.85 1.68 1.11", "Se -2.85 -1.11 -1.68", "Zn -1.54 0.32 -3.22", "Zn -1.54 3.22 -0.32", "Zn 1.32 -2.68 2.68", "Zn 1.23 -2.53 -3.15", "Zn 1.23 3.15 2.53", "Se -0.14 -3.94 -1.68", "Se -0.14 1.68 3.94", "Zn -4.34 0.29 -0.29"]}, "warnings_in_any_run_including_those_set_aside": {"cutoff_below_recommended": "The cutoff of 420 eV is below the recommended 500 eV.", "lost_moment": "An atom or the cell lost its initial magnetic moment.", "neb_end_point": "The last end point is roughly 0.003 eV above its minimum, with a residual force of 0.044 eV/Å, so the barrier from this end point is underestimated."}, "run_times": ["a first look at one charge, with several r²SCAN relaxations side by side, in our DFT code (65 atoms): 593 s on 16 vCPUs (AMD EPYC).", "a stretch of the search, which is many r²SCAN relaxations and elastic bands, in our DFT code, 2 runs (65 to 129 atoms): 2,288 to 4,660 s each on 16 vCPUs (AMD EPYC).", "r²SCAN single point, in our DFT code, 2 runs (65 atoms): 64 to 91 s each on 16 vCPUs (AMD EPYC).", "r²SCAN single point, at the higher cutoff and on the finer mesh, in our DFT code, 3 runs (129 atoms): 168 to 204 s each on 16 vCPUs (AMD EPYC).", "relaxations in r²SCAN and then in HSE06, in our DFT code (65 atoms): 290 s on 16 vCPUs (AMD EPYC).", "elastic bands in r²SCAN and then in HSE06, with their ends' relaxations, in our DFT code, 2 runs (65 atoms): 1,795 to 2,031 s each on 16 vCPUs (AMD EPYC).", "HSE06 single point, in our DFT code (65 atoms): 335 s on 16 vCPUs (AMD EPYC).", "r²SCAN single points that test a closed shell against spin-polarised states, in our DFT code (129 atoms): 311 s on 16 vCPUs (AMD EPYC).", "r²SCAN and HSE06 single points that test a closed shell against spin-polarised states, in our DFT code, 2 runs (65 atoms): 938 to 1,058 s each on 16 vCPUs (AMD EPYC)."]}